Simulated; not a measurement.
{"material": "rutile TiO₂ with 2 Ga for Ti and 1 W for Ti in 8 formula units, in the lowest arrangement found, stress-free", "wanted": "its permittivity, soft modes and gap, as a capacitor's dielectric", "series": ["rutile TiO₂ with 2 Ga for Ti in 8 formula units, made neutral, in the lowest arrangement found, stress-free: what makes it neutral changes", "rutile TiO₂ with 2 M for Ti and 1 W for Ti in 8 formula units, in the lowest arrangement found, stress-free: M changes", "rutile TiO₂ with 2 Ga for Ti and 1 M for Ti in 8 formula units, in the lowest arrangement found, stress-free: M changes", "rutile TiO₂ with n times 2 Ga for Ti and 1 W for Ti, in the lowest arrangement found, stress-free: the share changes"], "method": "Plane-wave PAW DFT in VASP 6.6.1 (a patched build, r10), at 0 K and without spin, in a neutral periodic cell, Ti₅Ga₂WO₁₆. It has a cutoff of 600 eV, mostly the GW potentials, a correction for Pulay stress, and 16 k-points, moved a quarter of a step off Γ. The learned potential PET-MAD relaxed all 12 distinct arrangements of the added and missing atoms. It then searched for distortions from 202 shaken starts, and PBEsol relaxed its lowest 6 minima and went on from the lowest. The arrangements had two searches, of which the second and longer favoured symmetric ones, and replaced the first only if PBEsol put it 3 meV per formula unit lower. As the cell repeats, its added W and Ga atoms form endless rows of sites under 4.7 Å apart. Each functional relaxed the atoms and the lattice itself, and went on downhill wherever a vibration at Γ was unstable, alone or with a strain, whose stiffness was taken from the learned potential. So only distortions with this cell's period were tried. Force constants are by central differences: along all 69 directions in PBEsol, and along the soft and polar ones (12 in r²SCAN+rVV10 and 13 in the LDA) in the others, with PBEsol's between the rest. Optical permittivities and Born charges are by perturbation theory, which VASP doesn't have for meta-GGAs. So each permittivity that is labelled r²SCAN+rVV10 has that functional's structure and forces, but PBEsol's optical part and Born charges on that structure. For fields of 1 MV/cm, the atoms are relaxed at fixed strain under the field's forces on their zero-field Born charges, with the symmetry that the field leaves. Gaps are on a finer mesh through Γ. A hybrid's is for the r²SCAN+rVV10 structure, as PBEsol's gap there plus the hybrid's change from it on a coarse mesh. The dielectric-dependent hybrid is PBE0 with its share of exact exchange set to 1 over PBEsol's mean optical permittivity there. In r²SCAN+rVV10 the force on an atom of Ga has a numerical ripple as it crosses the real-space grid. That was measured by sliding the whole crystal rigidly, at one k-point, and taken off the force constants, though some of it remains in the structure and in the values in a field. ", "definitions": "Permittivities are relative and at fixed strain, for one domain with classical ions at 0 K, and have no part from moving walls, hopping defects or carriers. a, b and c are the conventional axes of the ideal rutile structure, as this cell deforms them. Where it shears them, values along a, b and c are along the three perpendicular directions that lie nearest to them. A mean is a third of the trace. A numerical range is for every force constant being 0.1 eV/Å² stiffer or softer, and a permittivity is given as over a value where a direction that carries a dipole is too flat to resolve. The permittivity between two fields is the change in electric displacement over the change in field, each applied to the relaxed cell. An axis's soft mode is the lowest transverse vibration that gives at least a tenth of the ions' permittivity along it, or else the one that gives most. Where several give about a tenth, a slight change in the forces can change which that is. A negative frequency is an imaginary one. A polar distortion is one that allows a polarisation which the ions on their ideal sites wouldn't, and may be only a dopant's off-centring. Shifts are from the nearest ideal sites, less the anions' mean shift. Their polarisation has no part from the electrons, and includes that of the atoms that move around a dopant or vacancy, which isn't ferroelectricity. Space groups hold within 0.012 Å, and coordinations are Hoppe's effective ones. A cell's framework is the bonds of the cations on Ti's sites, up to 1.3 times each one's mean length. The cell counts as its phase while it keeps most of the ideal framework's bonds, gains few others, and keeps roughly its shape, so it may be tilted, distorted, or rebuilt around a dopant.", "known_errors": ["Against measurements, where the first method is judged by marks that were set beforehand. In these checks alone, a cell with any polar distortion counts as having a 1/ε of 0, since none of the measured crystals is ferroelectric.", "1/ε of rutile, anatase, SnO₂ and GeO₂ at room temperature, in r²SCAN+rVV10, PBEsol and the LDA: 7 values are off by a mean 27%, 31% and 21%, or with signs −23%, −31% and −19% (mark 20%). That misses.", "1/ε of rutile, titanates and BaZrO₃ under 50 K, in r²SCAN+rVV10, PBEsol and the LDA: 6 values are off by a mean 32%, 49% and 31%, or with signs −27%, −49% and −2.7% (mark 20%). That misses.", "1/ε between undoped oxides or their axes, in r²SCAN+rVV10, PBEsol and the LDA: 20 changes are off by 23%, 24% and 26% of their mean size (mark 50%); the sign is right in 20, 20 and 20 of 20 (mark 80%). That passes. Scored again afterwards, with each polar cell's own permittivity: 20 changes are off by 24%, 26% and 26% of their mean size; the sign is right in 20, 19 and 20 of 20.", "1/ε with doping or alloying, in rutile, perovskites and MgO, where Al in rutile has only a sign, in r²SCAN+rVV10, PBEsol and the LDA: 7 changes are off by 132%, 122% and 136% of their mean size (mark 50%); the sign is right in 8, 5 and 7 of 10 (mark 80%). That misses. Scored again afterwards, with each polar cell's own permittivity: 7 changes are off by 62%, 72% and 63% of their mean size; the sign is right in 8, 6 and 7 of 10.", "SrTiO₃'s permittivity between ±1 MV/cm at room temperature, from a fit that is probably extrapolated, and which of two directions in rutile a field lowers more, in r²SCAN+rVV10, PBEsol and the LDA: 1 value is off by 39%, 54% and 17%, or with signs 39%, 54% and 17% (mark 30%); the sign is right in 1, 1 and 1 of 1 (mark 100%). That misses.", "Undoped oxides' soft modes at room temperature, in r²SCAN+rVV10, PBEsol and the LDA: 11 values are off by a mean 17%, 27% and 15%, or with signs −14%, −27% and −9% (mark 15%). That misses.", "Undoped oxides' lattice constants at room temperature, in r²SCAN+rVV10, PBEsol and the LDA: 12 values are off by a mean 0.2%, 0.3% and 1.2%, or with signs −0.2%, −0.3% and −1.2% (mark 0.5%). That passes.", "Undoped oxides' optical permittivity, which for the first method is PBEsol's on its structure, in r²SCAN+rVV10, PBEsol and the LDA: 7 values are off by a mean 15%, 16% and 15%, or with signs 15%, 16% and 15% (mark 10%). That misses.", "Undoped oxides' gaps, mostly optical ones, in HSE06, the dielectric-dependent hybrid, r²SCAN+rVV10, PBEsol and the LDA: 18 values are off by a mean 8%, 6%, 29%, 42% and 40%, or with signs −2.6%, 3.0%, −29%, −42% and −40% (mark 10%); 11 changes are off by 38%, 20%, 38%, 48% and 43% of their mean size (mark 50%); the sign is right in 10, 11, 10, 9 and 10 of 11 (mark 80%). That passes.", "Undoped rutile TiO₂ is much too soft here. Its permittivity in r²SCAN+rVV10 is about 270 along a and 440 along c, against a measured 90 and 167 at room temperature, and 115 and 251 at 4 K (Samara and Peercy). So it probably turns polar too readily with strain or dopants. In PBEsol even the stress-free crystal distorts, by its vibration at (½, ½, ¼), which the real one doesn't.", "A ferroelectric cell's permittivity is that of one frozen domain. So a dopant or strain that makes it more polar can lower it here, and yet raise it at room temperature, by bringing the Curie point nearer. No such permittivity has a check against measurements.", "A finer k-mesh moved a soft mode's force constant by up to 0.1 eV/Å² in rutile, anatase and SrTiO₃, which is about 3% of a permittivity of 100, and 30% of one of 1,000. Equivalent axes can differ by as much. Four cases were repeated whole on finer meshes, which moved their gaps by under 1%.", "In the first 63 repeats in Quantum ESPRESSO, with other potentials, PBEsol's 1/ε differed by a median 3%. Soft crystals differed more: KTaO₃'s permittivity was about 330 here and 2,500 there, and BaO's 109 and 75.", "A doped cell is one arrangement, and not an average over them. So the arrangement, and the cell's shape, can decide the sign of a change, and of a trend with the share.", "The learned potential slightly favours polar forms. Of the first 135 cells that were searched again from another seed, two ended lower, by 1 and 4 meV per formula unit. "], "doubts": ["Some of these results are doubtful; see the notes after them."], "static_permittivity_along_a_b_c": {"r²SCAN+rVV10": [160, 160, 64.3], "PBEsol": [139, 139, 74.8]}, "mean_static_permittivity": {"r²SCAN+rVV10": 128, "PBEsol": 117}, "principal_static_permittivities": {"r²SCAN+rVV10": [54.3, 63.4, 266], "PBEsol": [55.5, 70.3, 226]}, "optical_permittivity_along_a_b_c": {"PBEsol on the r²SCAN+rVV10 structure": [6.32, 6.32, 7.17], "PBEsol": [6.24, 6.24, 7.14]}, "along b (the most polarisable axis in PBEsol)": {"static_permittivity's_numerical_range": {"r²SCAN+rVV10": [143, 184], "PBEsol": [126, 156]}, "permittivity_between_fields_of_±1_MV_per_cm": {"r²SCAN+rVV10": 197, "PBEsol": 152}, "polarisation_gained_in_each_field_uC_per_cm2": {"r²SCAN+rVV10": [10.58, 24.15], "PBEsol": [12.5, 14.16]}, "energy_stored_in_each_field_J_per_cm3": {"r²SCAN+rVV10": [4.04, 4.17], "PBEsol": [4.6, 6.4]}}, "its_share_of_the_ions'_permittivity": {"r²SCAN+rVV10": [0.63, 0.63, 0.31], "PBEsol": [0.57, 0.57, 0.33]}, "the_cell's_lowest_and_highest_optical_vibration_per_cm": {"PBEsol": [60, 861]}, "gap_eV": {"r²SCAN+rVV10": 2.32, "PBEsol": 1.94, "HSE06": 3.41, "dielectric-dependent hybrid": 3.3}, "dielectric-dependent_hybrid's_share_of_exact_exchange": 0.151, "space_group": {"r²SCAN+rVV10": "C2, with a polar distortion", "PBEsol": "C2, with a polar distortion", "LDA": "C2/m"}, "a_b_c_A": {"r²SCAN+rVV10": [4.59, 4.59, 2.961], "PBEsol": [4.605, 4.605, 2.955]}, "angles_deg": {"r²SCAN+rVV10": [90.0, 90.0, 88.9], "PBEsol": [90.0, 90.0, 88.9]}, "volume_per_formula_unit_A3": {"r²SCAN+rVV10": 31.19, "PBEsol": 31.33}, "mean_polar_shift_of_Ti_along_a_b_c_A": {"r²SCAN+rVV10": [0.018, 0.018, 0.0], "PBEsol": [0.019, 0.019, 0.0]}, "polarisation_of_the_ions'_shifts_by_formal_charges_uC_per_cm2": {"r²SCAN+rVV10": 6.4, "PBEsol": 6.4}, "what_explains_them_in_r²SCAN+rVV10": {"by_element": {"Ti": {"mean_bond_A": 1.945, "shortest_bond_A": 1.847, "coordination": 5.7, "largest_shift_A": 0.14, "mean_PBEsol_born_charge_along_a_b_c_e": [5.7, 5.7, 6.68]}, "W": {"mean_bond_A": 1.908, "shortest_bond_A": 1.852, "coordination": 5.9, "largest_shift_A": 0.1, "mean_PBEsol_born_charge_along_a_b_c_e": [7.56, 7.56, 9.15]}, "Ga": {"mean_bond_A": 1.979, "shortest_bond_A": 1.958, "coordination": 6.0, "largest_shift_A": 0.02, "mean_PBEsol_born_charge_along_a_b_c_e": [4.19, 4.19, 4.14]}, "O": {"largest_shift_A": 0.05, "mean_PBEsol_born_charge_along_a_b_c_e": [-2.78, -2.78, -3.18]}}, "framework's_bonds": {"ideal": 48, "lost": 0, "new": 0}, "valence_edge": {"over_the_mean_potential_at_the_oxygen_cores_eV": 122.82, "elements'_shares": {"O": 0.98}}, "conduction_edge": {"over_the_mean_potential_at_the_oxygen_cores_eV": 125.14, "elements'_shares": {"Ti": 0.51, "W": 0.31, "O": 0.14}}}, "changes": {"from": "rutile TiO₂, stress-free", "1000 over the mean static permittivity": {"r²SCAN+rVV10": 4.7, "PBEsol": 6.4, "methods_agree_on_the_sign": "no", "note": "In the LDA this change is only an estimate, since a direction in this cell is too flat to resolve. With a force constant of 0.02 eV/Å² there, 1000 over that cell's permittivity is 1, but it could be from 0 to 4.0."}, "the permittivity between fields of ±1 MV/cm along the most polarisable axis": {"r²SCAN+rVV10": -107.0, "PBEsol": -263.0, "methods_agree_on_the_sign": "yes"}, "the gap, in eV": {"r²SCAN+rVV10": 0.11, "PBEsol": 0.07, "HSE06": 0.01, "dielectric-dependent hybrid": 0.3, "methods_agree_on_the_sign": "too close to tell"}}, "a_further_search": "A search three times as long as the first, from another seed, ended no more than 0.5 meV per formula unit lower in PBEsol.", "r²SCAN+rVV10_structure": {"cell_A": [[4.634, 4.634, 0.0], [4.545, -4.545, 0.0], [-4.59, -0.044, -5.923]], "fractional_positions": {"Ti": "0.3765 0.8750 0.7500; 0.1287 0.6406 0.2717; 0.2610 0.2546 0.4960; 0.6069 0.1094 0.2283; 0.5149 0.4954 0.0040", "W": "0.8897 0.3750 0.7500", "Ga": "0.9966 0.0010 0.0018; 0.7448 0.7490 0.4982", "O": "0.3747 0.1809 0.7501; 0.3745 0.5691 0.7499; 0.0541 0.7515 0.5021; 0.4416 0.7507 0.5008; 0.1257 0.3249 0.2534; 0.1254 0.9293 0.2535; 0.1902 0.4957 0.9912; 0.8728 0.0769 0.7500; 0.8727 0.6731 0.7500; 0.5607 0.2544 0.5084; 0.9490 0.2543 0.5088; 0.6223 0.4251 0.2466; 0.3019 0.9985 0.9979; 0.6908 0.9993 0.9992; 0.6220 0.8207 0.2465; 0.8023 0.4956 0.9916"}}, "notes_on_the_results": {"doubts": ["In the LDA a vibration that carries a dipole is so soft that the static permittivity along b (the most polarisable axis in PBEsol) is uncertain by more than 20%.", "The functionals differ more than twofold on the static permittivity along b (the most polarisable axis in PBEsol).", "The cell has a polar distortion in r²SCAN+rVV10 and PBEsol but not in the LDA, so their static permittivities lie on opposite sides of a polar instability.", "In r²SCAN+rVV10 a field of 1 MV/cm seems to switch the cell to another polarisation or form, which may even lie slightly lower, so the permittivity between the fields includes that jump, and may not be reversible.", "In r²SCAN+rVV10 and PBEsol the cell is polar, so its permittivity may be a frozen ferroelectric's, and far from that at room temperature.", "In the LDA a vibration is so flat that the space group, and the directions of any tilts or polarisation, aren't settled."]}, "run_times": ["a search with the learned potential PET-MAD, 4 runs (24 atoms): 78 to 165 s each on 16 vCPUs (AMD EPYC).", "a search with the learned potential PET-MAD, 3 runs (24 atoms): 150 to 237 s each on 32 vCPUs (AMD EPYC).", "PBEsol relaxation in VASP, 23 runs (24 atoms): 54 to 949 s each on 16 vCPUs (AMD EPYC, Intel Xeon).", "PBEsol forces on displaced atoms in VASP, 10 runs (24 atoms): 602 to 1,064 s each on 16 vCPUs (AMD EPYC, Intel Xeon).", "r²SCAN+rVV10 relaxation in VASP, 4 runs (24 atoms): 674 to 1,562 s each on 16 vCPUs (AMD EPYC, Intel Xeon).", "PBEsol permittivity and Born charges by perturbation theory in VASP, 3 runs (24 atoms): 690 to 1,192 s each on 16 vCPUs (AMD EPYC).", "r²SCAN+rVV10 forces on displaced atoms in VASP, 9 runs (24 atoms): 829 to 1,518 s each on 16 vCPUs (AMD EPYC, Intel Xeon).", "r²SCAN+rVV10 forces on a crystal that slides across the grid in VASP, 4 runs (24 atoms): 240 to 1,956 s each on 16 vCPUs (AMD EPYC, Intel Xeon).", "r²SCAN+rVV10 relaxation under constant forces in VASP, 10 runs (24 atoms): 810 to 2,075 s each on 16 vCPUs (AMD EPYC, Intel Xeon).", "r²SCAN+rVV10 levels on a fine mesh in VASP (24 atoms): 923 s on 16 vCPUs (AMD EPYC).", "PBEsol relaxation under constant forces in VASP, 2 runs (24 atoms): 683 to 843 s each on 16 vCPUs (AMD EPYC).", "PBEsol levels on a fine mesh in VASP, 4 runs (24 atoms): 174 to 363 s each on 16 vCPUs (AMD EPYC, Intel Xeon).", "LDA relaxation in VASP, 3 runs (24 atoms): 85 to 1,137 s each on 16 vCPUs (AMD EPYC).", "LDA forces on displaced atoms in VASP, 5 runs (24 atoms): 138 to 1,044 s each on 16 vCPUs (AMD EPYC).", "LDA permittivity and Born charges by perturbation theory in VASP (24 atoms): 1,334 s on 16 vCPUs (AMD EPYC).", "LDA relaxation under constant forces in VASP (24 atoms): 783 s on 16 vCPUs (AMD EPYC).", "LDA levels on a fine mesh in VASP (24 atoms): 250 s on 16 vCPUs (AMD EPYC).", "HSE06 single point in VASP, 3 runs (24 atoms): 1,047 to 1,256 s each on 32 vCPUs (AMD EPYC).", "dielectric-dependent hybrid single point in VASP (24 atoms): 529 s on 32 vCPUs (Intel Xeon)."]}